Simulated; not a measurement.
{"material": "amorphous Si₅₉Al₃₀Zr₁₁ oxide", "nominal_atomic_percent": {"Al": 10.53, "O": 64.91, "Si": 20.7, "Zr": 3.86}, "how_its_cells_were_made": "The learned potential PET-MAD-S 1.6 cooled 6 melts of about 99 atoms (starting temperature 3700 to 4400 K) at 80 to 98 K/ps, with its pressure corrected to DFT's, to 45% of their starting temperature, and then to 300 K in a few ps. VASP, in r²SCAN+rVV10 without spin, then relaxed each glass's atoms and volume at 0 K. Springs kept the hot anions from pairing. So fast a quench leaves more disorder than a real glass has, and the composition may really crystallise or unmix.", "cell": "Number 1 of 6. One cell's values scatter about the glass's.", "atoms_in_the_cell": {"Al": 10, "O": 63, "Si": 20, "Zr": 4}, "structure": {"method": "A learned potential's quench, last relaxed in r²SCAN+rVV10 by our DFT code.", "cubic_cell_side_angstrom": 11.146, "positions_angstrom": {"Al": [[5.33, 3.34, 5.37], [9.49, 1.42, 10.36], [4.07, 5.66, 4.77], [1.26, 5.9, 5.03], [9.05, 7.82, 9.99], [0.62, 9.21, 7.01], [1.78, 8.46, 0.67], [7.15, 4.87, 3.47], [3.24, 5.89, 2.18], [7.29, 6.09, 0.64]], "O": [[3.93, 9.09, 4.54], [3.65, 6.94, 5.96], [2.46, 0.94, 9.51], [9.26, 8.29, 3.11], [1.6, 9.52, 10.44], [6.09, 8.94, 6.95], [3.87, 3.55, 10.7], [7.07, 0.36, 6.98], [6.74, 6.28, 6.74], [10.68, 6.15, 5.44], [3.26, 4.08, 8.32], [7.48, 8.49, 9.63], [6.63, 3.63, 6.48], [5.83, 4.65, 9.17], [6.02, 2.71, 0.61], [7.77, 4.48, 0.07], [8.52, 8.07, 6.1], [8.8, 0.33, 9.2], [3.98, 2.47, 2.14], [4.97, 1.86, 4.62], [9.72, 3.05, 9.63], [1.46, 7.72, 4.9], [4.4, 11.11, 7.19], [10.82, 9.7, 5.67], [6.33, 7.83, 4.64], [1.76, 5.31, 1.47], [0.66, 10.51, 8.22], [3.97, 10.5, 1.01], [9.18, 6.29, 9.13], [3.82, 6.15, 9.8], [3.83, 4.11, 5.86], [5.63, 9.02, 2.46], [1.42, 4.81, 6.43], [7.58, 3.48, 2.56], [1.88, 0.89, 1.05], [3.17, 0.36, 3.29], [10.38, 6.05, 2.39], [0.16, 7.67, 7.63], [10.14, 9.15, 9.9], [11.12, 0.49, 10.44], [1.76, 9.53, 2.06], [10.66, 4.87, 0.17], [5.57, 4.74, 4.27], [8.19, 5.15, 4.81], [7.13, 2.25, 8.96], [6.21, 10.69, 9.01], [8.72, 7.23, 0.55], [8.76, 4.63, 7.32], [6.5, 10.19, 0.35], [5.87, 6.85, 0.2], [4.36, 6.85, 3.3], [3.31, 7.48, 0.81], [2.36, 9.41, 6.64], [2.23, 2.18, 6.86], [0.98, 2.83, 10.66], [2.52, 5.39, 3.89], [4.81, 8.69, 10.0], [7.65, 6.2, 2.39], [0.46, 4.71, 8.84], [5.74, 0.5, 2.53], [4.61, 4.91, 1.61], [0.44, 7.37, 0.55], [8.58, 1.9, 0.59]], "Si": [[11.06, 3.91, 10.1], [7.56, 4.93, 6.24], [5.06, 8.24, 3.72], [1.46, 1.32, 10.72], [0.26, 10.06, 9.77], [4.48, 1.34, 3.19], [4.22, 4.6, 9.49], [5.84, 10.47, 7.32], [7.55, 3.04, 1.03], [4.44, 7.27, 10.77], [0.32, 5.88, 1.14], [2.63, 10.86, 1.9], [9.1, 7.03, 2.16], [7.44, 0.75, 8.54], [5.48, 10.37, 1.59], [6.28, 9.38, 10.11], [4.61, 3.42, 1.0], [6.94, 7.79, 6.14], [2.88, 8.3, 5.52], [2.6, 3.79, 6.89]], "Zr": [[10.57, 5.87, 7.6], [2.52, 0.39, 7.63], [10.13, 8.08, 4.92], [7.72, 4.14, 9.08]]}}, "density": {"method": "The volume that VASP's r²SCAN+rVV10 gave after the learned potential's quench.", "known_error": "It was 4% from the measured density (root mean square) in 45 oxide glasses and dense films.", "caution": "Some of these results are doubtful; see the notes after them.", "g_per_cm3": 2.64, "notes_on_the_results": {"caution": ["In this cell, 6.8% of the volume lies over 2.2 Å from any atom, where another cell of this glass has 1%. Such holes can put the density, the conductivity and the dielectric constants far under a dense film's."]}}, "thermal_conductivity": {"method": "Calculated by the harmonic theory of Allen and Feldman, in r²SCAN+rVV10 without spin, by our plane-wave PAW DFT code. That relaxed the cell's atoms again at its volume, to 0.003 eV/Å, and found its force constants by perturbation theory, at 500 eV and Γ. They were interpolated to 4×4×4 wavevectors, with the long-ranged forces of the Born charges. A mode's diffusivity sums its couplings to the others by the heat flux, and we gave that sum's delta function a Gaussian's standard deviation of 1.5 meV, which is four spacings of the lower half of the modes. The modes have Bose–Einstein statistics, and the structure is frozen at every temperature. Anharmonicity, the long free paths of sound waves, any electrons' heat and a film's interfaces are left out.", "known_error": "It usually reads low, and it failed its check on films. For about 55 bulk oxide glasses at room temperature, it gave a median 0.8 of the measured value, and 0.65 to 1.1 for eight in ten. About a quarter of those were measured as diffusivities, which we multiplied by our own heat capacities. For 19 oxide and nitride films the median was 0.8 too, but that range was 0.5 to 1.6, and it predicted the changes between one laboratory's films no better than assuming none. In–Zn and In–Ga–Zn oxides read 0.45 to 0.75, and no oxide of Hf or Zr could be checked. Other temperatures are nearly unchecked, and the cold values can be much lower still, as Si₃N₄'s was at 100 K.", "cautions": ["Some of these results are doubtful; see the notes after them."], "at_300_k_w_per_m_k": 0.75, "along_x_y_and_z_at_300_k_w_per_m_k": [0.721, 0.804, 0.724], "by_temperature_w_per_m_k": {"100 K": 0.373, "150 K": 0.517, "200 K": 0.618, "250 K": 0.693, "300 K": 0.75, "400 K": 0.828, "500 K": 0.877, "600 K": 0.909}, "notes_on_the_results": {"cautions": ["In this cell, some interpolated modes away from Γ are imaginary, and are left out.", "In this cell, halving or doubling the Gaussian changes the value at 100 K by 13%."]}}, "dielectric_response": {"method": "Perturbation theory in r²SCAN+rVV10 by our DFT code, on a shifted 2×2×2 mesh, with the ions' part from the harmonic modes at Γ. One soft mode can dominate that part in a cell.", "known_error": "These weren't themselves checked against measurements. In 356 oxide cells both constants were a median 2% above those of a method in VASP, whose static constant erred by about 25% against measured oxides. That one was 1.6 to 1.8 times too high for five of nine films with much La or Zr, and only 0.4 to 0.6 of the four highest measured constants, those of Nb₂O₅, SrTa₂O₆, LaLuO₃ and a bismuth borate.", "electronic_dielectric_constant": 2.44, "static_dielectric_constant": 5.83, "mean_born_charges_e": {"Al": 2.68, "O": -1.71, "Si": 3.2, "Zr": 4.27}}, "run_times": ["r²SCAN+rVV10 relaxation, perturbation theory with a field and Allen–Feldman sums in our DFT code (97 atoms): 445 s on 16 vCPUs (AMD EPYC)."]}